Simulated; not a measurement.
{"series": "F going under RhAl(110)", "what_changes": "the coverage", "about": "These values are gathered from the members' own records, and the series may have further members that aren't given here. A pair of members is compared in the methods that have both. The methods disagree on it if two put it in opposite orders, each by more than any stated margin, and it's otherwise too close to tell if one is within that margin. Signs are counted likewise. A percentage is null where the mean size is within the margin. Agreement between methods doesn't show that they're right.", "quantities": [{"quantity": "the deep state's energy over that on the face, in eV", "methods_and_checks": ["Plane-wave PAW DFT in VASP 6.6.1, with its usual datasets at 450 eV. rev-vdW-DF2 made the structures, from the proposals of the learned potential PET-MAD. RPBE, BEEF-vdW and r²SCAN+rVV10 are single points on those, with all lengths scaled to each one's own lattice. The face is an ideal one, in a small cell with no other defect, and energies are electronic unless they say otherwise. The shallow zone is the first 2 to 3 Å under the face, and the deep one the next as many. The values are for one atom going under, while any others stay on the face. Our check against measurements, mostly quoted ones, had only lone atoms in pure metals, with no halogen and only two on a lattice site. It added the interstitials' zero-point energies. For the deepest H's energy against the enthalpy of solution in the bulk, in 14 cases (H), rev-vdW-DF2 was off by a mean 0.11 eV (24% of their mean size), and by 21% in the changes between them, which met our mark. The first figure is 42% in RPBE, 52% in BEEF-vdW and 23% in r²SCAN+rVV10. For the face's state against the deepest, beside the enthalpy of segregation, in 15 cases (C, S, Si and H), rev-vdW-DF2 was off by a mean 0.29 eV (23% of their mean size), and by 56% in the changes between them, which missed our mark. The first figure is 25% in RPBE, 25% in BEEF-vdW and 30% in r²SCAN+rVV10. Those on a lattice site were off by 0.70 eV (50%) and 0.75 eV (79%), against measurements that we had marked beforehand as weak. For the barriers against measured ones, most of which are of diffusion in the bulk and were set beside the inner hop's, in 15 cases (C, H, N and O), rev-vdW-DF2 was off by a mean 0.24 eV (18% of their mean size), and by 34% in the changes between them, which missed our mark. The first figure is 17% in RPBE, 19% in BEEF-vdW and 19% in r²SCAN+rVV10."], "members": [{"member": "1.3 on each nm²", "note": "The state on the face has an imaginary mode, of 126i cm⁻¹, so a lower structure may lie near.", "rev-vdW-DF2": 4.52, "RPBE": 4.73, "BEEF-vdW": 4.6, "r²SCAN+rVV10": 4.74}, {"member": "5.3 on each nm²", "note": "The shallow state isn't the lowest that was found. A structure with a further guest on another site lies 0.06 eV lower, in rev-vdW-DF2 on the structures' mesh, and such structures weren't sought for themselves. The deep state isn't the lowest that was found. A structure with one of the film's atoms moved by over 1.5 Å lies 1.13 eV lower, in rev-vdW-DF2 on the structures' mesh, and such structures weren't sought for themselves. The top before the shallow state isn't on PET-MAD's lowest route, which gave none in DFT, so it may be too high. The search hadn't ended after 119 DFT calculations. The top before the shallow state may be too high, as another route couldn't be settled in DFT. The search hadn't ended after 170 DFT calculations. The top before the deep state isn't on PET-MAD's lowest route, which gave none in DFT, so it may be too high. The search hadn't ended after 170 DFT calculations. The top before the deep state has a minimum on its outer side that lies 0.06 eV under that side's state, so the barrier from there is that much higher.", "rev-vdW-DF2": 4.28, "RPBE": 4.18, "BEEF-vdW": 4.18, "r²SCAN+rVV10": 4.62}], "agreement": {"margin": 0.05, "all methods": {"on_each_member's_sign": {"agree": 2, "disagree": 0}, "on_each_pair's_order": {"agree": 1, "disagree": 0}}, "RPBE against rev-vdW-DF2": {"on_each_member's_sign": {"agree": 2, "disagree": 0}, "on_each_pair's_order": {"agree": 1, "disagree": 0}, "mean_difference": 0.055, "mean_absolute_difference_as_percent_of_the_mean_size": 3.5, "mean_absolute_difference_in_changes_between_members_as_percent_of_their_mean_size": 129.2}, "BEEF-vdW against rev-vdW-DF2": {"on_each_member's_sign": {"agree": 2, "disagree": 0}, "on_each_pair's_order": {"agree": 1, "disagree": 0}, "mean_difference": -0.01, "mean_absolute_difference_as_percent_of_the_mean_size": 2.0, "mean_absolute_difference_in_changes_between_members_as_percent_of_their_mean_size": 75.0}, "r²SCAN+rVV10 against rev-vdW-DF2": {"on_each_member's_sign": {"agree": 2, "disagree": 0}, "on_each_pair's_order": {"agree": 1, "disagree": 0}, "mean_difference": 0.28, "mean_absolute_difference_as_percent_of_the_mean_size": 6.4, "mean_absolute_difference_in_changes_between_members_as_percent_of_their_mean_size": 50.0}}}]}